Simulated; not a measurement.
{"formula": "LaAg", "space_group": "Pm-3m", "property": "relaxed structure and ground state", "method": {"name": "revPBE", "program": "dft", "in_general": "The crystal is relaxed with density functional theory in a plane-wave PAW code, using revPBE, a GGA functional, with spin. DFT starts from a learned potential's guess (PET-MAD or PET-OMat) where that lies near the starting structure, and from the starting structure too where the guess goes far. A few collinear magnetic orders are tried wherever a moment survives, and the relaxation keeps the starting symmetry unless such an order lowers it. All this is at 0 K, for perfectly ordered crystals, without zero-point energy, spin–orbit coupling, a Hubbard U or long-range dispersion forces."}, "structure": {"cell": {"a": 3.868}, "sites": [["La", "1a", 0, 0, 0], ["Ag", "1b", 0.5, 0.5, 0.5]], "relaxed_in": "revPBE", "starting_structure": "a calculated one from the Materials Project", "before_relaxation": {"space_group": "Pm-3m", "cell": {"a": 3.811}, "sites": [["La", "1a", 0, 0, 0], ["Ag", "1b", 0.5, 0.5, 0.5]]}}, "values": {"volume_Å3_per_atom": 28.94, "density_g_per_cm3": 7.08, "formation_energy_eV_per_atom": -0.272, "band_gap_eV": 0.0, "magnetic_order": "none"}, "notes_on_the_results": {"notes": ["Relaxed LaAg: space group Pm-3m, 2 atoms in the primitive cell, 28.94 Å³ per atom, 7.08 g/cm³", "Neighbours: La has 8 Ag at 3.35 Å and 6 La at 3.87 Å. Ag has 8 La at 3.35 Å [cube]. The shortest Ag–Ag distance is 3.87 Å.", "Formation energy: −0.272 eV per atom, from double hcp La (space group P6_3/mmc) and fcc Ag (space group Fm-3m).", "Magnetism: no moments. No lower state came from starting with parallel or opposed spins.", "Band gap (revPBE): none, so it is a metal. The density of states at the Fermi level, averaged over about 0.1 eV, is 1.01 per eV per atom."]}, "run_times": {"this_calculation": ["The learned potential PET-MAD, first guess at the structure, which DFT may not use (2 atoms): 10 s on 4 vCPUs (AMD EPYC).", "revPBE single point, 9 runs: from 1 s (2 atoms, 11×11×11 k-mesh, light settings) to 12 s (4 atoms, 512 k-points, spin-polarised, light settings) on 4 vCPUs, summing to 37 s.", "revPBE relaxation, 2 runs (2 atoms): 4 s (3,456 k-points, 2 steps) and 10 s (13×13×13 k-mesh, 5 steps) on 4 vCPUs.", "revPBE single point with band energies (2 atoms, 686 k-points, bands at 140 k-points): 2 s on 4 vCPUs (AMD EPYC).", "Together these used 4.2 vCPU-minutes."]}}